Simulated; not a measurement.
{"step": "CH3CCH* → CH2CCH* + H*", "face": "Ir(100)", "about": "Part of a network of reactions for the thermal atomic layer deposition of Ir on itself. The slab was cut from the crystal at rev-vdW-DF2's lattice (a = 3.859 Å), and is 7.7 Å thick, with its lowest 60% of atoms held. In rev-vdW-DF2 its surface energy is 22% above that of the lowest face that was tried, (111). In rev-vdW-DF2's tests of this slab with Cl, CO and an adatom, a finer k-mesh than the energies' moved an energy of adsorption by up to 0.009 eV (0.5%), a wider cell (where the site was the same) by 0.02 eV (0.9%), and more held layers by 0.06 eV (3.3%), where the percentages are of those energies' mean size. This face is as it was cut. A real clean Ir(100) takes on a denser, nearly hexagonal top layer, which many adsorbates undo, and which wasn't calculated.", "method": "Plane-wave PAW DFT in our DFT code. rev-vdW-DF2 made the structures and vibrations, from starts that learned potentials proposed, and r²SCAN+rVV10, optB88-vdW and RPBE are single points on those structures. optB88-vdW is close kin to rev-vdW-DF2, so their agreement shows little, and RPBE has no dispersion, so it binds large fragments too weakly. A star marks what is adsorbed. Each fragment is alone in its cell on a clean face, where a film that grows is crowded and rough. Energies are electronic, with no zero-point energy unless they say so. The slab is Ir80, with its lowest 48 atoms held, in a cell of 1.19 nm² by 25 Å, with a dipole correction. Its k-mesh is 2×2 shifted for structures and 3×3 shifted for energies, which are extrapolated from a Gaussian smearing of 0.2 eV. Each energy had a search for lower electronic states. rev-vdW-DF2's also tested for a magnet, and the other methods have spin only where it found one. Wavenumbers are with the slab held still, so by the reduced mass the stretch of a bond to one of its atoms is too low, by up to about half where that atom is much the lighter. Reactants and products are each at their lowest found, and apart, from runs that aren't among those timed here. Free molecules and solids were relaxed in rev-vdW-DF2 too, in cells and meshes of their own, and each method has one cutoff for them and the slab. Atoms count as bonded within 1.22 times the sum of their covalent radii plus 0.1 Å, and hollows of different stacking aren't told apart.", "search": "The learned potential PET-MAD began 18 scans and 40 guesses with the bonds half made, and refined the lowest, which it also tried at 24 other places. Another learned potential climbed from 32 copies of the lowest tops. DFT tried 2 of the lowest paths, and a lower one may exist. Moves between sites and conformers are taken to be faster than the step. One calculator jumped between all these structures, which is the likely cause of any warning on its trajectory's energy.", "known_errors": ["Against 15 barriers of small molecules on Ru, Rh, Ir and NiAl, derived from measurements (three are those of functionals that match molecular beams, one of them RPBE), the mean absolute error was 0.41 eV (46% of the mean size) in rev-vdW-DF2, 0.50 (55%) in r²SCAN+rVV10, 0.35 (39%) in optB88-vdW and 0.16 (18%) in RPBE. On average rev-vdW-DF2 put the 7 from the gas 0.56 eV (77%) too low, the 5 splittings on the surface 0.29 eV (31%) too low and the 3 recombinations 0.28 eV (22%) too high. In rev-vdW-DF2, 29 differences between them of over 0.2 eV (0.87 on average) were 58% off, and 86% had the right sign. So rev-vdW-DF2 missed our pass mark (0.2 eV and 25%, with differences under 50% off and 85% right in sign). RPBE met it. Trends between faces are barely tested. No measured case had a halogen, a precursor or a large ligand, or was on Mo or a silicide.", "A random 162 steps were searched again on PET-MAD alone, about three times as hard and from another seed. In rev-vdW-DF2 its top was over 0.1 eV lower (about 14% of a typical barrier) in 24, and that much higher in 11. Only 10 of the lower ones were converged saddles that lead to the products, and those were at most 0.5 eV lower.", "As a test of the program alone, VASP made r²SCAN+rVV10 single points on the same structures for 1099 steps of smaller fragments without spin. Its barriers differed from our DFT code's by a mean 0.004 eV (0.6% of their mean size), and by at most 0.03."], "outcome": "The top is a saddle that was converged on DFT's forces, with a negative curvature along its mode. DFT relaxations from its two sides gave the structures before and after it. Those could stop at 0.05 eV/Å, so either may be a shelf and no true minimum.", "top_above_the_reactants_eV": {"rev-vdW-DF2": 0.63, "r²SCAN+rVV10": 0.57, "optB88-vdW": 0.72, "RPBE": 0.78, "range": "0.21 eV, 31% of their mean size (0.15 eV without RPBE)"}, "top_above_the_free_molecule_eV": {"rev-vdW-DF2": -3.06, "r²SCAN+rVV10": -3.46, "optB88-vdW": -2.84, "RPBE": -1.95, "range": "1.51 eV, 53% of their mean size (0.62 eV without RPBE)", "signs": "agree"}, "reaction_energy_eV": {"rev-vdW-DF2": -0.16, "r²SCAN+rVV10": -0.28, "optB88-vdW": -0.09, "RPBE": 0.02, "range": "0.30 eV, 218% of their mean size (0.19 eV without RPBE)", "signs": "too near zero to tell"}, "rates": {"about": "By transition-state theory, at kT/h over the highest in free energy of the top and the two sides, with no tunnelling, diffusion or count of equivalent paths. Where two fragments meet, a constant is per site, and is to be multiplied by both coverages. The adsorbate's atoms vibrate harmonically on a rigid slab, with imaginary modes and those under 50 cm⁻¹ raised to that, which understates the entropy of what is loosely bound.", "°C": [200, 300, 400], "forward": {"rev-vdW-DF2_zero_point_change_to_the_top_eV": -0.13, "rev-vdW-DF2_prefactor_over_the_top_at_300_°C_per_s": "3.3e+12", "log10_rate_constant_per_s": {"rev-vdW-DF2": [7.1, 8.1, 8.8], "r²SCAN+rVV10": [7.8, 8.7, 9.3], "optB88-vdW": [6.2, 7.4, 8.2], "RPBE": [5.5, 6.8, 7.7], "range": [2.3, 1.9, 1.6], "range_without_RPBE": [1.6, 1.3, 1.1]}}, "backward": {"rev-vdW-DF2_zero_point_change_to_the_top_eV": -0.02, "rev-vdW-DF2_prefactor_over_the_top_at_300_°C_per_s": "1.4e+13", "log10_rate_constant_per_s": {"rev-vdW-DF2": [4.8, 6.3, 7.3], "r²SCAN+rVV10": [4.2, 5.8, 6.9], "optB88-vdW": [4.6, 6.2, 7.2], "RPBE": [5.1, 6.5, 7.5], "range": [0.9, 0.7, 0.6], "range_without_RPBE": [0.6, 0.5, 0.4]}}, "from_the_gas": {"about": "Of an ideal gas that is trapped at every collision, and then either leaves or takes this step, on 15 sites a nm².", "collisions_per_site_and_s_at_10_Pa": [13000.0, 12000.0, 11000.0], "log10_chance_per_collision": {"rev-vdW-DF2": [0.0, 0.0, 0.0], "r²SCAN+rVV10": [0.0, 0.0, 0.0], "optB88-vdW": [0.0, 0.0, 0.0], "RPBE": [0.0, 0.0, 0.0], "range": [0.0, 0.0, 0.0], "range_without_RPBE": [0.0, 0.0, 0.0]}}}, "in_rev-vdW-DF2": {"apart": {"CH3CCH*": "C to 2 Ir (×2)", "CH2CCH*": "C to 2 Ir (×2); C to 1 Ir", "H*": "H to 2 Ir"}, "along_the_path": {"before": {"eV_against_the_top_on_the_structures_mesh": -0.61, "parting_C4–H7_Å": 1.1, "bonded": "C to 2 Ir (×2)"}, "top": {"eV_against_the_top_on_the_structures_mesh": 0.0, "parting_C4–H7_Å": 1.45, "bonded": "C to 2 Ir (×2); C to 1 Ir; H to 1 Ir"}, "after": {"eV_against_the_top_on_the_structures_mesh": -0.44, "parting_C4–H7_Å": 2.34, "bonded": "C to 2 Ir (×2); C to 1 Ir; H to 2 Ir"}}, "at_the_top": {"bonds_to_the_slab_Å": {"C1–Ir(s)": [2.07, 2.11], "C3–Ir(s)": [2.05, 2.15], "C4–Ir(s)": [2.3], "H7–Ir(s)": [1.71]}, "own_bonds_Å": {"C1–H2": 1.1, "C1–C3": 1.45, "C3–C4": 1.45, "C4–H5": 1.1, "C4–H6": 1.09}, "bader_charge_e": -0.28, "bader_charges_e": {"C1": -0.24, "H2": 0.07, "C3": -0.21, "C4": -0.07, "H5": 0.07, "H6": 0.09, "H7": 0.02}, "work_function_eV": {"clean": 5.81, "with_it": 5.11}, "d_band_centre_of_the_bonded_atoms_when_clean_eV": -2.02, "largest_move_of_a_slab_atom_Å": 0.23, "wavenumbers_cm-1": "703i 168 238 257 354 399 454 522 639 748 893 968 1042 1102 1126 1262 1403 1766 2987 2988 3076", "structure_Å": "C1 0.00 0.00 1.52; H2 0.03 -0.53 2.48; C3 -0.02 1.45 1.50; C4 0.77 2.31 2.37; H5 1.43 1.82 3.09; H6 0.29 3.23 2.72; H7 1.70 3.13 1.61; Ir(s) -1.32 -0.61 0.05; Ir(s) 1.40 -0.60 0.06; Ir(s) -1.34 2.13 0.08; Ir(s) 1.53 2.18 0.20"}}, "notes": ["No barrier was sought between the gas and its adsorbed state."], "run_times": ["a search for a fragment's poses with the learned potential PET-MAD (87 atoms): 459 s on 16 vCPUs (AMD EPYC).", "a search for a step's saddles with the learned potential PET-MAD (87 atoms): 1,141 s on 16 vCPUs (AMD EPYC).", "rev-vdW-DF2 search for a saddle and its ends in our DFT code, with the learned potential PET-MAD choosing the steps (87 atoms): 1,145 s on 16 vCPUs (AMD EPYC).", "rev-vdW-DF2 relaxation of a slab in our DFT code (80 atoms): 58 s on 16 vCPUs (Intel Xeon).", "rev-vdW-DF2 single point on a slab in our DFT code, with a search for lower electronic states, 3 runs (80 to 87 atoms): 29 to 1,557 s each on 16 vCPUs (AMD EPYC, Intel Xeon).", "r²SCAN+rVV10 single point on a slab in our DFT code, with a search for lower electronic states, 2 runs (80 to 87 atoms): 193 to 234 s each on 16 vCPUs (AMD EPYC).", "optB88-vdW single point on a slab in our DFT code, with a search for lower electronic states, 2 runs (80 to 87 atoms): 49 to 247 s each on 16 vCPUs (AMD EPYC, Intel Xeon).", "RPBE single point on a slab in our DFT code, with a search for lower electronic states, 2 runs (80 to 87 atoms): 56 to 109 s each on 16 vCPUs (AMD EPYC, Intel Xeon).", "searches for saddles and their ends with a learned potential, and not DFT (87 atoms): 26 s on one shared H100.", "rev-vdW-DF2 force constants of an adsorbate by finite differences in our DFT code, 2 runs (87 atoms): 638 to 1,835 s each on 16 vCPUs (Intel Xeon)."]}